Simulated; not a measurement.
{"material": "amorphous As₂₄Ga₁₄Sb₁₄Se₄₈", "nominal_atomic_percent": {"As": 24.0, "Ga": 14.0, "Sb": 14.0, "Se": 48.0}, "how_its_cells_were_made": "A learned potential (a NEP) cooled 6 melts of about 100 atoms (starting temperature 1200 K) at 0.7 K/ps, under 0.3 GPa, and another, PET-MAD, annealed them. VASP, in r²SCAN+rVV10 without spin, then relaxed each glass's atoms and volume at 0 K. The melts were cooled under a load, which was chosen to bring six trial glasses near their measured densities. So fast a quench leaves more disorder than a real glass has, and the composition may really crystallise or unmix.", "cell": "Number 2 of 6. One cell's values scatter about the glass's.", "atoms_in_the_cell": {"As": 24, "Ga": 14, "Sb": 14, "Se": 48}, "structure": {"method": "A learned potential's quench, last relaxed in r²SCAN+rVV10 by our DFT code.", "cubic_cell_side_angstrom": 14.069, "positions_angstrom": {"As": [[9.37, 2.67, 5.82], [1.48, 8.89, 13.68], [8.13, 8.79, 7.57], [0.31, 6.13, 14.02], [9.76, 9.15, 5.8], [3.16, 10.53, 10.95], [4.19, 6.61, 9.47], [6.75, 4.7, 7.16], [10.27, 11.13, 0.38], [2.15, 11.23, 13.07], [8.73, 12.45, 7.97], [1.97, 5.47, 12.3], [8.71, 9.97, 11.05], [5.31, 5.14, 12.34], [11.9, 2.59, 0.33], [10.38, 5.97, 6.34], [13.89, 11.88, 12.48], [8.41, 4.93, 5.29], [9.64, 10.27, 8.82], [4.22, 5.94, 0.33], [7.69, 2.42, 7.69], [13.42, 9.43, 12.52], [9.46, 6.84, 8.45], [11.17, 3.75, 7.19]], "Ga": [[1.16, 13.26, 9.05], [12.93, 3.78, 11.37], [6.48, 9.36, 4.07], [12.54, 12.47, 2.82], [0.76, 2.66, 6.37], [13.1, 8.93, 2.46], [7.18, 12.14, 4.81], [0.24, 0.95, 3.09], [0.47, 5.98, 8.63], [13.71, 6.19, 5.01], [6.31, 12.0, 1.14], [10.06, 1.12, 10.25], [13.86, 13.2, 5.94], [3.27, 5.51, 6.2]], "Sb": [[4.77, 9.07, 12.5], [10.5, 11.8, 11.85], [1.04, 4.54, 2.21], [4.87, 0.88, 1.75], [9.13, 4.68, 1.8], [8.5, 1.02, 3.24], [7.85, 5.88, 12.21], [2.15, 12.59, 4.87], [11.61, 8.16, 9.36], [6.29, 6.56, 1.85], [4.27, 0.9, 8.77], [4.42, 12.75, 11.84], [1.15, 10.02, 7.4], [5.96, 2.51, 12.12]], "Se": [[12.92, 3.82, 5.41], [0.15, 2.11, 0.89], [1.79, 7.2, 10.36], [5.0, 3.94, 5.69], [11.26, 13.22, 0.94], [6.5, 11.07, 12.97], [1.22, 3.46, 11.44], [5.74, 10.64, 5.91], [5.81, 8.28, 10.21], [7.82, 11.04, 2.71], [1.97, 2.09, 4.36], [7.76, 7.7, 14.05], [8.91, 13.8, 11.87], [4.8, 8.45, 2.7], [12.31, 0.31, 4.38], [1.95, 4.21, 7.86], [6.52, 0.34, 4.78], [13.91, 0.87, 7.71], [13.69, 11.73, 10.05], [1.95, 6.34, 4.35], [8.99, 3.77, 13.45], [10.24, 8.18, 11.61], [3.93, 1.53, 13.42], [12.42, 6.71, 3.08], [8.47, 7.95, 4.21], [12.97, 11.3, 7.1], [8.93, 3.2, 9.62], [0.83, 12.82, 2.31], [1.86, 9.99, 4.92], [6.1, 13.63, 9.98], [10.53, 13.97, 8.19], [11.92, 10.44, 3.81], [12.42, 5.42, 9.66], [3.59, 4.17, 1.82], [4.81, 3.16, 9.87], [9.48, 11.8, 5.72], [13.57, 7.49, 7.01], [11.08, 3.11, 2.53], [7.24, 0.2, 0.82], [2.45, 0.41, 10.63], [4.13, 12.46, 1.85], [1.32, 9.31, 1.94], [12.23, 1.55, 11.22], [7.19, 3.19, 2.75], [12.3, 4.95, 13.5], [3.93, 7.56, 7.3], [11.86, 9.2, 0.3], [2.79, 12.17, 7.66]]}}, "density": {"method": "The volume that VASP's r²SCAN+rVV10 gave after the learned potential's quench.", "known_error": "It was about 4% under the measured density in 32 chalcogenide glasses and films.", "g_per_cm3": 4.93}, "thermal_conductivity": {"method": "Calculated by the harmonic theory of Allen and Feldman, in r²SCAN+rVV10 without spin, by our plane-wave PAW DFT code. That relaxed the cell's atoms again at its volume, to 0.003 eV/Å, and found its force constants by perturbation theory, at 420 eV and Γ. They were interpolated to 4×4×4 wavevectors, with the long-ranged forces of the Born charges. A mode's diffusivity sums its couplings to the others by the heat flux, and we gave that sum's delta function a Gaussian's standard deviation of 0.4 meV, which is four spacings of the lower half of the modes. The modes have Bose–Einstein statistics, and the structure is frozen at every temperature. Anharmonicity, the long free paths of sound waves, any electrons' heat and a film's interfaces are left out.", "known_error": "It usually reads low, and it failed its check on changes. For about 35 chalcogenide glasses and films at room temperature, it gave a median of about 0.75 of the measured value, and 0.6 to 1.15 for eight in ten. Most bulk selenides read about 0.7, as did Ge₂Sb₂Te₅, the best-measured film, while one laboratory's films and two Te-rich glasses mostly read high. It followed the changes among bulk Ge–Ga–Se glasses, but among like tellurides it did worse than assuming none. Other temperatures are unchecked, and many such glasses soften or crystallise below 600 K.", "at_300_k_w_per_m_k": 0.176, "along_x_y_and_z_at_300_k_w_per_m_k": [0.143, 0.183, 0.202], "by_temperature_w_per_m_k": {"100 K": 0.157, "150 K": 0.168, "200 K": 0.172, "250 K": 0.175, "300 K": 0.176, "400 K": 0.177, "500 K": 0.178, "600 K": 0.178}}, "dielectric_response": {"method": "Perturbation theory in r²SCAN+rVV10 by our DFT code, on one shifted k-point, with the ions' part from the harmonic modes at Γ. One soft mode can dominate that part in a cell.", "known_error": "These weren't checked against measurements, and defect levels in a quenched cell's gap can inflate them. In 99 chalcogenide cells the electronic constant was a median 6% above that of a method in VASP, and the static one 9%. In this cell, the program warned that the k-points may be too few for this response.", "electronic_dielectric_constant": 9.67, "static_dielectric_constant": 16.7, "mean_born_charges_e": {"As": 0.5, "Ga": 2.57, "Sb": 2.65, "Se": -1.77}}, "run_times": ["r²SCAN+rVV10 relaxation, perturbation theory with a field and Allen–Feldman sums in our DFT code (100 atoms): 3,697 s on 16 vCPUs (AMD EPYC)."]}